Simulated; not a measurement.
{"formula": "CsAlVF6", "space_group": "Imma", "property": "refractive index and optical absorption", "method": {"name": "r²SCAN+U by independent particles, moved to HSE06's gap, without excitons, local fields, phonons or spin–orbit coupling", "program": "dft", "known_error": "We have no test on magnets, and in our tests on 54 other crystals with direct gaps over 1.2 eV, it missed the refractive index measured below the gap by 3% on average."}, "notes": ["In a magnet one shift for all transitions is crude, and those within an ion's own shell, which colour many such crystals, are missing.", "The onsets share the error of HSE06's gap. In our tests on 44 magnetic insulators of 3d metals, HSE06 missed the measured gap, mostly an edge of absorption, by 0.7 eV on average, and was usually too wide.", "The remaining notes are on the crystal's structure and ground state.", "In our tests on five chlorides and bromides, the gap in r²SCAN with a U was up to 1.5 eV too narrow. We have tested no fluoride, whose gap may be several eV too narrow.", "r²SCAN+U can choose the wrong magnetic order, or give one to a crystal that really has none."], "caution": "The crystal's structure or ground state is in some doubt; see the notes after the results.", "structure": {"cell": {"a": 7.109, "b": 7.398, "c": 10.164}, "sites": [["Cs", "4e", 0, 0.25, 0.6157], ["Al", "4c", 0.25, 0.25, 0.25], ["V", "4a", 0, 0, 0], ["F", "4e", 0, 0.25, 0.2893], ["F", "4e", 0, 0.25, 0.9103], ["F", "16j", 0.2163, 0.078, 0.1278]], "relaxed_in": "r²SCAN+U (U = 1 eV on V)", "starting_structure": "a calculated one from the Alexandria database"}, "values": {"refractive_index_at_long_wavelengths": 1.48, "electronic_permittivity": 2.18, "refractive_index_at_589_nm": 1.48, "refractive_index_at_589_nm_by_polarisation": {"along a": 1.48, "along b": 1.49, "along c": 1.48}, "birefringence_at_long_wavelengths": 0.01, "birefringence_at_589_nm": 0.011, "abbe_number": 83, "onset_of_direct_absorption_at_1_per_μm_eV": 4.85, "onset_above_band_gap_eV": 1.36, "onset_of_direct_absorption_at_10_per_μm_eV": 10.02, "direct_absorption_at_589_nm_per_μm": 0, "efficiency_of_an_ideal_solar_cell_0.5_μm_thick_by_direct_absorption_percent": 0.0}, "ground_state": {"method": "r²SCAN+U", "program": "dft", "energy_above_hull_meV_per_atom": 0, "magnetic_order": "ferromagnetic", "kind_of_order_is_decided_in_this_method": false}, "notes_on_the_results": {"notes": ["Every transition is moved up by 0.92 eV, which makes the least direct gap 3.54 eV, as in HSE06. The band gap in HSE06 is 3.49 eV, and without phonons nothing is absorbed between the two.", "The transition across r²SCAN+U's least direct gap, at Γ, is forbidden or nearly so: its Kane energy 2|p|²/m is under 0.01 eV. No transition at that point up to 3.0 eV higher has a mean Kane energy of 1 eV.", "Direct absorption that is under 1 per μm, but can still matter in a thick piece, begins at the least direct gap of 3.54 eV.", "Some polarisation reaches 1 per μm at 4.77 eV, and each has done so by 5.72 eV. But they don't all reach it at once until 5.94 eV. By axis, it is first reached at 5.64 eV along a, 4.77 eV along b and 5.71 eV along c.", "Up to 11 eV, the mean ε₂, smoothed by 0.1 eV, has a peak of 0.13 at 5.2 eV.", "The remaining notes are on the crystal's structure and ground state.", "The magnetic order is undecided, since the lowest states are too close to rank with confidence.", "The gap depends on the order: in r²SCAN+U and on the same k-points, another state, with opposed spins and no net moment, has a gap that is 0.12 eV wider."]}, "run_times": {"this_property": ["HSE06 single point with band energies (18 atoms, 3×3×3 k-mesh, bands at 5 k-points, spin-polarised): 98 s on 16 vCPUs (Intel Xeon).", "r²SCAN+U single point with independent-particle optics (18 atoms, 6×6×6 k-mesh, 137 bands, k·p interpolation between the k-points, spin-polarised): 42 s on 16 vCPUs (AMD EPYC).", "r²SCAN+U single point with independent-particle optics (18 atoms, 6×6×6 k-mesh, 1 k-point for the optics, 40 empty bands, spin-polarised): 53 s on 16 vCPUs (Intel Xeon).", "Together these used 51 vCPU-minutes."]}}